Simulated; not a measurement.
{"formula": "Ba3SrSi2O8", "space_group": "P-3m1", "property": "refractive index and optical absorption", "method": {"name": "r²SCAN by independent particles, moved to HSE06's gap, without excitons, local fields, phonons or spin–orbit coupling", "program": "dft", "known_error": "In our tests on 54 crystals with direct gaps over 1.2 eV, it missed the refractive index measured below the gap by 3% on average, while Abbe numbers were about a quarter too high, and absorption near the edge was often only half the measured."}, "notes": ["The onsets share the error of HSE06's gap. In our tests on 19 crystals other than halides to which it gave over 6 eV, HSE06 missed the measured gap, mostly an edge of absorption, by 0.65 eV on average, and was usually too narrow.", "The remaining notes are on the crystal's structure and ground state.", "The gap in r²SCAN is typically 20 to 30% too narrow, by our tests."], "values": {"refractive_index_at_long_wavelengths": 1.77, "electronic_permittivity": 3.14, "refractive_index_at_589_nm": 1.79, "refractive_index_at_589_nm_by_polarisation": {"across c": 1.78, "along c": 1.82}, "birefringence_at_long_wavelengths": 0.042, "birefringence_at_589_nm": 0.045, "abbe_number": 50, "onset_of_direct_absorption_at_1_per_μm_eV": 6.2, "onset_above_band_gap_eV": 0.03, "onset_of_direct_absorption_at_10_per_μm_eV": 6.71, "direct_absorption_at_589_nm_per_μm": 0, "efficiency_of_an_ideal_solar_cell_0.5_μm_thick_by_direct_absorption_percent": 0.0}, "structure": {"cell": {"a": 5.871, "c": 7.515}, "sites": [["Ba", "1a", 0, 0, 0], ["Ba", "2d", "1/3", "2/3", 0.3234], ["Sr", "1b", 0, 0, 0.5], ["Si", "2d", "1/3", "2/3", 0.7869], ["O", "2d", "1/3", "2/3", 1.0009], ["O", "6i", 0.1833, 0.8167, 0.7046]], "relaxed_in": "r²SCAN", "starting_structure": "a calculated one, made by putting other elements into a structure from the Materials Project or the Crystallography Open Database and relaxing it with the learned potential PET-OMat"}, "ground_state": {"method": "r²SCAN", "program": "dft", "energy_above_hull_meV_per_atom": 43, "magnetic_order": "none"}, "notes_on_the_results": {"notes": ["Every transition is moved up by 0.88 eV, which makes the least direct gap 6.17 eV, as in HSE06. That is also its band gap.", "The transition across r²SCAN's least direct gap, at Γ, is allowed: its Kane energy 2|p|²/m is 1.08 eV, as a mean over polarisations (1.6 across c and 0.00 along c). That is summed over the 2 transitions within about 0.03 eV of the lowest. Another strong transition lies only 0.03 eV higher, and isn't counted.", "The polarisations' onsets lie close together: their spread, from where one reaches 1 per μm to where all do, is 0.04 eV.", "Up to 13 eV, the mean ε₂, smoothed, has peaks of 3.7 at 7.9 eV, 4.0 at 9.5 eV and 2.9 at 11.2 eV."]}, "run_times": {"this_property": ["HSE06 single point with band energies (14 atoms, 36 k-points, bands at 3 k-points): 14 s on 16 vCPUs (AMD EPYC).", "r²SCAN single point with independent-particle optics, 2 runs (14 atoms, 100 k-points): 11 s (1 k-point for the optics, 49 empty bands) and 7.2 min (67 empty bands) on 4 vCPUs (AMD EPYC).", "Together these used 33 vCPU-minutes."]}}